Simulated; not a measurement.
{"formula": "Ag6Au5", "space_group": "C2/m", "property": "electric field gradients and quadrupole couplings", "method": {"name": "r²SCAN", "program": "dft", "known_error": "These runs use's own PAW data, which differ from the ground state's."}, "notes": ["The gradients are for atoms at rest. Vzz is the tensor's principal value of largest size. A coupling is the size of eQVzz/h, for the isotope's tabulated quadrupole moment Q (Stone, IAEA, INDC(NDS)-0833, 2021). A site's number counts its element's sites in the structure's order.", "Spin–orbit coupling is left out, which can move the gradients at and beside Au. In our tests it moved some heavy elements' by next to nothing, and Bi's in Bi₂Se₃ by over half."], "caution": "Some of these results are doubtful; see the notes after them.", "values": {"sites": {"Ag1": {"Vzz_1e21_V_per_m2": 2.78, "asymmetry": 0.7}, "Ag2": {"Vzz_1e21_V_per_m2": -4.64, "asymmetry": 0.58}, "Au1": {"Vzz_1e21_V_per_m2": 7.42, "asymmetry": 0.79, "Vzz_axis": "at 86° to its shortest bond (to Au)", "isotope": "197Au", "quadrupole_coupling_size_MHz": 98.2, "highest_NQR_line_MHz": 53.9}, "Au2": {"Vzz_1e21_V_per_m2": 14.0, "asymmetry": 0.28, "Vzz_axis": "at 61° to its shortest bond (to Ag)", "isotope": "197Au", "quadrupole_coupling_size_MHz": 186, "highest_NQR_line_MHz": 94.0}, "Au3": {"Vzz_1e21_V_per_m2": 13.0, "asymmetry": 0.0, "Vzz_axis": "at 80° to its shortest bond (to Au)", "isotope": "197Au", "quadrupole_coupling_size_MHz": 172, "highest_NQR_line_MHz": 86.1}}}, "structure": {"cell": {"a": 8.295, "b": 10.847, "c": 4.809, "beta": 113.34}, "sites": [["Ag", "4i", 0.3153, 0, 0.8641], ["Ag", "8j", 0.1863, 0.3603, 0.6355], ["Au", "2a", 0, 0, 0], ["Au", "4g", 0, 0.2736, 0], ["Au", "4h", 0, 0.1339, 0.5]], "relaxed_in": "r²SCAN", "starting_structure": "a calculated one from the Alexandria database"}, "ground_state": {"method": "r²SCAN", "program": "dft", "energy_above_hull_meV_per_atom": 58, "magnetic_order": "none"}, "notes_on_the_results": {"notes": ["At Au1, a coarser mesh of k-points changes the gradient by 5%.", "By Löwdin's projections in the DFT code, Au1's d orbitals hold 9.77 electrons, and dxy + dx²−y² − (dxz + dyz)/2 − dz² is −0.02, with z along the axis of Vzz; Au2's d orbitals hold 9.81 electrons, and dxy + dx²−y² − (dxz + dyz)/2 − dz² is −0.03, with z along the axis of Vzz; Au3's d orbitals hold 9.78 electrons, and dxy + dx²−y² − (dxz + dyz)/2 − dz² is −0.03, with z along the axis of Vzz. These counts move charge from anions to cations, so they compare only between sites with like neighbours, and to about 0.03 electron. A positive imbalance makes Vzz more positive, but uneven p orbitals, which aren't counted, often outweigh it.", "The gradient at Au1, Au2 and Au3 is less sure than the known error says. Those of linear gold(I) were 11 to 38% too small, and those of square-planar gold(III) up to 1.9 mm/s off, most of all where the measured one is near zero.", "At Ag1 and Ag2, a coarser mesh of k-points may change the gradient by up to a quarter, or by 0.04 × 10²¹ V/m² where it is small."]}, "run_times": {"this_property": ["r²SCAN single point with electric field gradients (11 atoms, 924 k-points): 54 s on 16 vCPUs (Intel Xeon).", "r²SCAN single point with electric field gradients on a coarser k-mesh as a check (11 atoms, 490 k-points): 86 s on 4 vCPUs (Intel Xeon).", "r²SCAN single point (11 atoms, 490 k-points): 36 s on 16 vCPUs (Intel Xeon).", "Together these used 30 vCPU-minutes."]}}